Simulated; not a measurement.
{"title": "GeCl₂(g) + Cl* → GeCl₃*, at a surface Ge atom on Cl-covered Ge(110)", "sort": "insertion in a surface bond", "process": "epitaxy on Ge from the vapour, or its doping, pretreatment or contamination", "equation": "GeCl₂(g) + Cl* → GeCl₃*", "surface": "Cl-covered Ge(110): unreconstructed. Each dangling bond bears Cl. That layer is crowded, so taking an atom from it also relieves strain. The site is a surface Ge atom. In the equation, * marks a group on the surface.", "molecules": ["dichlorogermylene"], "series": [{"series": "insertion in a surface bond, as the reaction changes (crystal: Ge; face: (110); cover of the other sites: Cl; at a surface Ge atom)", "what_changes": "the reaction", "here": "GeCl₂(g) + Cl* → GeCl₃*"}, {"series": "insertion in a surface bond, as the crystal changes (reaction: GeCl₂(g) + Cl* → GeCl₃*; face: (110); cover of the other sites: Cl)", "what_changes": "the crystal", "here": "Ge, at a surface Ge atom"}, {"series": "insertion in a surface bond, as the face changes (reaction: GeCl₂(g) + Cl* → GeCl₃*; crystal: Ge; cover of the other sites: Cl; at a surface Ge atom)", "what_changes": "the face", "here": "(110)"}], "method": {"slab": "The slab has 5 atomic layers, and was built at the bulk's r²SCAN+rVV10 lattice constants. Its lowest layer is held, as is the underside's ending of H. The top's reconstruction and cover were chosen, and weren't tested against others. For this record DFT relaxed all but the 24 held atoms of the slab's 84 (Ge₆₀H₁₂Cl₁₂), in a periodic cell of 12.00 by 11.31 Å at 90° (1.36 nm²) that is 27.5 Å high.", "dft": "Plane-wave PAW DFT in our DFT code, with a cutoff of 510 eV (around which the plane waves fade out), a 2×2 mesh of k-points shifted from Γ by 0.5 and 0.5 of a step, Gaussian smearing of 0.02 eV and a dipole correction. Each gas is one molecule in a box, at the same cutoff. Structures were converged on r²SCAN+rVV10's own forces, to 0.03 eV/Å unless a doubt says otherwise, by our optimiser, in which a learned potential only chooses the next point. Each energy is then a single point with a search for lower electronic states, magnetic ones included. The values in HSE06-D3(BJ), rev-vdW-DF2, RPBE and ωB97M-V are such single points on r²SCAN+rVV10's structures, and not those methods' own minima or saddles. RPBE has no dispersion term, so can put a state that dispersion binds, as it does a large adsorbed molecule, far too high.", "search": "Paths were searched with the potential PET-MAD (PET-MAD-S 1.6, learned from r²SCAN without spin), with D3(BJ) added. From 1 choice of reacting atoms it relaxed 105 poses with the bonds half made, tried to climb from 13 of them to saddles, and drove the bonds from 10 other starts, and found 10 paths, repeats included. One of the lowest paths was then tried in DFT. Each saddle has a negative curvature in DFT, and was followed down on both sides. A lower path, or another reaction altogether, may exist. Any barrier between the gas and the path's start wasn't searched for in DFT.", "clusters": "A value “on a cluster” is the slab's in ωB97M-V, plus the named method's less ωB97M-V's on H9Cl3Ge5, which is cut from each structure around the reacting atoms, with H on its 9 cut bonds. A gas is its own cluster. Those runs are our DFT code's, all-electron and scalar-relativistic, with the functionals in x2c-TZVPPall with added diffuse functions, and with no counterpoise correction. CCSD(T) is on restricted Hartree–Fock orbitals, with a frozen core and frozen natural orbitals, in x2c-TZVPPall, and MP2 adds the step to x2c-QZVPPall with diffuse functions, without extrapolating. Whatever the cluster leaves out, such as most of a molecule's binding by dispersion, stays the hybrid's. As a test of the cut, the change from r²SCAN+rVV10 to ωB97M-V in the barrier differs by 0.03 eV between cluster and slab, or 3% of that value.", "zero_point_terms": "They are harmonic, from the vibrations of 8 atoms at and around the reacting bonds, with all the others held. Each is for r²SCAN+rVV10's own states, and needn't suit a method whose value is between others.", "warnings": "The optimiser's points go through the program's interface for dynamics, which can warn of a trajectory's energy whenever the search jumps to an unrelated structure. A real change of electronic state at a given structure shows against its single point, and is then listed as a doubt."}, "known_errors": ["This sort of step hasn't been checked against measurements. Where 17 of our saddles' energies from the gas were set against experiments, mostly for small molecules on silicon and metals, r²SCAN+rVV10 was off by 0.38 eV on average (70% of their mean size), and too low in 16. On the same structures the error was 0.30 eV (55%) in rev-vdW-DF2, 0.28 eV (51%) in RPBE.", "In 94 random steps of this kind, a second search with two to four times the tries found a path more than 0.1 eV lower, or one with no barrier, in 6, where barriers averaged 1.0 eV. Six slower ones hadn't ended, and neither search can find a mechanism that wasn't among its routes.", "On our structures, mostly of non-metals, VASP's single points repeated 133 of r²SCAN+rVV10's barriers to 0.008 eV on average (1% of their mean size), and 159 reaction energies to 0.012 eV (1%). A finer k-mesh moved such values by under 0.01 eV on average (under 1%), and by 0.17 eV at most.", "Energies are electronic ones, extrapolated to no smearing, with no zero-point, thermal or entropy terms and no spin–orbit coupling. They hold for this slab and coverage, and the slab's size wasn't varied for this case."], "reacting_bonds": {"site_and_mechanism": "the Ge atom enters the Ge–Cl bond", "bonds_to_form": ["Ge85–Ge8", "Ge85–Cl83"], "bonds_to_break": ["Ge8–Cl83"]}, "outcome": "One saddle was found on the path.", "values": [{"quantity": "barrier", "definition": "The energy of the saddle less that of the path's start.", "eV": {"r²SCAN+rVV10": 1.09, "CCSD(T) on a cluster": 1.29, "HSE06-D3(BJ)": 1.16, "rev-vdW-DF2": 1.11, "RPBE": 1.7, "ωB97M-V": 1.34}, "agreement": "The slab's 4 methods with dispersion span 0.25 eV, or 23% of r²SCAN+rVV10's value.", "zero_point_term_to_add_eV": {"r²SCAN+rVV10": 0.01}}, {"quantity": "saddle's energy from the gas", "definition": "The energy of the saddle less that of the reactants apart. It's negative where the saddle lies below the gas's level.", "eV": {"r²SCAN+rVV10": 0.64, "CCSD(T) on a cluster": 0.85, "HSE06-D3(BJ)": 0.67, "rev-vdW-DF2": 0.62, "RPBE": 1.84, "ωB97M-V": 0.88}, "agreement": "The slab's 4 methods with dispersion agree on the sign, and span 0.26 eV, or 41% of r²SCAN+rVV10's value. RPBE, without dispersion, has the same sign as r²SCAN+rVV10.", "zero_point_term_to_add_eV": {"r²SCAN+rVV10": 0.02}}, {"quantity": "reverse barrier", "definition": "The energy of the saddle less that of the path's end.", "eV": {"r²SCAN+rVV10": 0.12, "CCSD(T) on a cluster": 0.28, "HSE06-D3(BJ)": 0.16, "rev-vdW-DF2": -0.03, "RPBE": -0.13, "ωB97M-V": 0.23}, "agreement": "The slab's 4 methods with dispersion lie on both sides of zero, and span 0.26 eV, or 217% of r²SCAN+rVV10's value. RPBE, without dispersion, has the opposite sign to r²SCAN+rVV10.", "zero_point_term_to_add_eV": {"r²SCAN+rVV10": -0.02}}, {"quantity": "largest rise", "definition": "Each method's own largest rise from one state to a later one, between the reactants and the products, among the states that it calculated. In r²SCAN+rVV10 it's from the path's start to the saddle.", "eV": {"r²SCAN+rVV10": 1.09, "CCSD(T) on a cluster": 1.29, "HSE06-D3(BJ)": 1.16, "rev-vdW-DF2": 1.15, "RPBE": 1.98, "ωB97M-V": 1.34}, "agreement": "The slab's 4 methods with dispersion span 0.25 eV, or 23% of r²SCAN+rVV10's value.", "zero_point_term_to_add_eV": {"r²SCAN+rVV10": 0.01}}, {"quantity": "adsorption energy", "definition": "The energy of the path's start less that of the reactants apart. It's negative where the gas binds, before it reacts. Only places near the reacting sites were searched.", "eV": {"r²SCAN+rVV10": -0.46, "CCSD(T) on a cluster": -0.44, "HSE06-D3(BJ)": -0.49, "rev-vdW-DF2": -0.49, "RPBE": 0.14, "ωB97M-V": -0.46}, "agreement": "The slab's 4 methods with dispersion agree on the sign, and span 0.03 eV, or 7% of r²SCAN+rVV10's value. RPBE, without dispersion, has the opposite sign to r²SCAN+rVV10.", "zero_point_term_to_add_eV": {"r²SCAN+rVV10": 0.01}}, {"quantity": "reaction energy", "definition": "The energy of the path's end less that of the reactants apart. It's negative where the step releases energy. The product is the minimum in which this path ends, and may not be the lowest.", "eV": {"r²SCAN+rVV10": 0.52, "CCSD(T) on a cluster": 0.57, "HSE06-D3(BJ)": 0.5, "rev-vdW-DF2": 0.66, "RPBE": 1.98, "ωB97M-V": 0.65}, "agreement": "The slab's 4 methods with dispersion agree on the sign, and span 0.16 eV, or 31% of r²SCAN+rVV10's value. RPBE, without dispersion, has the same sign as r²SCAN+rVV10.", "zero_point_term_to_add_eV": {"r²SCAN+rVV10": 0.04}}], "rate_constants": {"about": "log₁₀ of rates in s⁻¹ over one saddle at one site, by harmonic transition-state theory. Each takes its method's energies, and r²SCAN+rVV10's quantum vibrations of the atoms that the zero-point terms cover, with those under 50 cm⁻¹ raised to that. The spread is that of the methods with dispersion. It isn't the whole error, since tunnelling, other paths, anharmonic motion and the other atoms' entropy are left out. None is given where a barrier is too low for the theory, or from a molecule that the method binds by under 3kT. They haven't been checked against measurements, and aren't rates of growth or etching.", "tables": [{"of": "From the gas over the saddle. It's for a free site and an ideal gas at 1 Torr, and holds while adsorbed molecules mostly desorb again. None is given where they would mostly fill the site.", "rates": [{"celsius": 300, "log10_per_second": {"r²SCAN+rVV10": -5.8, "CCSD(T) on a cluster": -7.7, "HSE06-D3(BJ)": -6.1, "rev-vdW-DF2": -5.7, "RPBE": -16.4, "ωB97M-V": -7.9}, "spread_in_decades": 2.2}, {"celsius": 400, "log10_per_second": {"r²SCAN+rVV10": -4.8, "CCSD(T) on a cluster": -6.4, "HSE06-D3(BJ)": -5.1, "rev-vdW-DF2": -4.7, "RPBE": -13.9, "ωB97M-V": -6.7}, "spread_in_decades": 2.0}, {"celsius": 500, "log10_per_second": {"r²SCAN+rVV10": -4.1, "CCSD(T) on a cluster": -5.5, "HSE06-D3(BJ)": -4.3, "rev-vdW-DF2": -4.0, "RPBE": -12.0, "ωB97M-V": -5.7}, "spread_in_decades": 1.7}]}, {"of": "From the path's start over the saddle. The molecule can desorb instead, so this doesn't rank gases by how readily they react.", "rates": [{"celsius": 300, "log10_per_second": {"r²SCAN+rVV10": 1.6, "CCSD(T) on a cluster": -0.1, "HSE06-D3(BJ)": 1.1, "rev-vdW-DF2": 1.5, "RPBE": null, "ωB97M-V": -0.6}, "spread_in_decades": 2.2}, {"celsius": 400, "log10_per_second": {"r²SCAN+rVV10": 3.1, "CCSD(T) on a cluster": 1.6, "HSE06-D3(BJ)": 2.6, "rev-vdW-DF2": 2.9, "RPBE": null, "ωB97M-V": 1.2}, "spread_in_decades": 1.9}, {"celsius": 500, "log10_per_second": {"r²SCAN+rVV10": 4.1, "CCSD(T) on a cluster": 2.8, "HSE06-D3(BJ)": 3.7, "rev-vdW-DF2": 4.0, "RPBE": null, "ωB97M-V": 2.5}, "spread_in_decades": 1.6}]}, {"of": "Backwards from the path's end over the saddle.", "rates": [{"celsius": 300, "log10_per_second": {"r²SCAN+rVV10": 12.0, "CCSD(T) on a cluster": 10.5, "HSE06-D3(BJ)": 11.6, "rev-vdW-DF2": null, "RPBE": null, "ωB97M-V": 10.9}}, {"celsius": 400, "log10_per_second": {"r²SCAN+rVV10": 12.1, "CCSD(T) on a cluster": 10.9, "HSE06-D3(BJ)": 11.8, "rev-vdW-DF2": null, "RPBE": null, "ωB97M-V": 11.2}}, {"celsius": 500, "log10_per_second": {"r²SCAN+rVV10": 12.2, "CCSD(T) on a cluster": 11.2, "HSE06-D3(BJ)": 11.9, "rev-vdW-DF2": null, "RPBE": null, "ωB97M-V": 11.5}}]}]}, "states": {"about": "All of these are r²SCAN+rVV10's, unless a key names another method. An atom's number is its place in the cell, and a bonded neighbour is any atom within about 1.3 times the sum of the covalent radii, which at a saddle can be a mere contact. Energies count from the surface before the step, with any arriving gas far away. An imaginary wavenumber is from DFT's curvature along a direction that the optimiser's model gave, so its size is a lower limit. Bader's charges are left out where their basins were doubtful, and on a slab with covalent bonds between like atoms, where their signs can mislead. Löwdin's are on another scale, and are too positive by the electrons that their orbitals miss, as their mean shows. A slab's gap and edges are those of the whole thin slab at its k-points, surface states and underside included, so they aren't the material's own. Those points omit Γ, so they can overstate even the slab's gap, and serve only to compare states. Where a molecule has no bound empty level, its LUMO is a state of its box. The dipole is the whole cell's, and is positive where its positive end is on top.", "in_order": [{"state": "the surface before the step", "is": "a minimum", "lengths_Å": {"Ge8–Cl83": 2.14}, "bonded_neighbours_Å": {"Ge8": "Cl83 2.14, Ge5 2.41, Ge4 2.41, Ge20 2.43", "Cl83": "Ge8 2.14"}, "loewdin_charges_e": {"Ge8": 0.3, "Cl83": -0.18, "mean of all atoms": 0.03}, "gap_eV": {"r²SCAN+rVV10": 1.99, "HSE06-D3(BJ)": 2.4}, "band_edges_from_the_vacuum_eV": {"r²SCAN+rVV10": {"highest_filled": -6.7, "lowest_empty": -4.71}, "HSE06-D3(BJ)": {"highest_filled": -6.96, "lowest_empty": -4.56}}, "dipole_e_Å": -1.37}, {"state": "the arriving gas", "is": "a molecule of GeCl₂", "bonded_neighbours_Å": {"Ge85": "Cl86 2.18, Cl87 2.18"}, "loewdin_charges_e": {"Ge85": 0.61, "mean of all atoms": 0.05}, "homo_lumo_gap_eV": {"r²SCAN+rVV10": 3.62, "HSE06-D3(BJ)": 4.37}}, {"state": "the path's start", "is": "a minimum", "energy_eV": -0.46, "lengths_Å": {"Ge85–Ge8": 4.59, "Ge85–Cl83": 3.03, "Ge8–Cl83": 2.16}, "bonded_neighbours_Å": {"Ge8": "Cl83 2.16, Ge5 2.41, Ge4 2.41, Ge20 2.41", "Cl83": "Ge8 2.16", "Ge85": "Cl87 2.20, Cl86 2.20"}, "loewdin_charges_e": {"Ge8": 0.27, "Cl83": -0.16, "Ge85": 0.56, "mean of all atoms": 0.03}, "gap_eV": {"r²SCAN+rVV10": 1.91, "HSE06-D3(BJ)": 2.32}, "dipole_e_Å": -1.63}, {"state": "the saddle", "is": "a saddle", "energy_eV": 0.64, "lengths_Å": {"Ge85–Ge8": 2.6, "Ge85–Cl83": 2.37, "Ge8–Cl83": 2.69}, "angles_deg": {"Cl83–Ge8–Ge85": 53, "Ge8–Cl83–Ge85": 62}, "imaginary_wavenumber_per_cm": 88, "bonded_neighbours_Å": {"Ge8": "Ge5 2.42, Ge4 2.42, Ge20 2.48, Ge85 2.60, Cl83 2.69", "Cl83": "Ge85 2.37, Ge8 2.69", "Ge85": "Cl86 2.15, Cl87 2.15, Cl83 2.37, Ge8 2.60"}, "loewdin_charges_e": {"Ge8": 0.16, "Cl83": -0.24, "Ge85": 0.69, "mean of all atoms": 0.03}, "gap_eV": {"r²SCAN+rVV10": 1.55, "HSE06-D3(BJ)": 1.94}, "dipole_e_Å": -1.41}, {"state": "the path's end", "is": "a minimum", "energy_eV": 0.52, "lengths_Å": {"Ge85–Ge8": 2.51, "Ge85–Cl83": 2.2, "Ge8–Cl83": 3.19}, "bonded_neighbours_Å": {"Ge8": "Ge4 2.41, Ge5 2.41, Ge20 2.48, Ge85 2.51", "Cl83": "Ge85 2.20", "Ge85": "Cl87 2.13, Cl86 2.13, Cl83 2.20, Ge8 2.51"}, "loewdin_charges_e": {"Ge8": 0.04, "Cl83": -0.23, "Ge85": 0.78, "mean of all atoms": 0.03}, "gap_eV": {"r²SCAN+rVV10": 1.77, "HSE06-D3(BJ)": 2.18}, "dipole_e_Å": -1.37}]}, "structures": {"about": "Positions in Å of the reacting groups and the atoms that hold them, with the vacuum along +z. The slab is periodic in its plane, so two bonded atoms may be printed a cell apart. The minima and saddles are r²SCAN+rVV10's.", "the path's start": "Ge4 1.99 4.31 15.21; Ge5 6.01 4.31 15.21; Ge8 4.00 5.62 15.04; Ge20 4.00 7.10 13.14; Cl83 4.00 6.87 16.81; Ge85 3.96 5.77 19.63; Cl86 2.28 7.14 20.02; Cl87 5.64 7.13 20.02", "the saddle": "Ge4 1.97 4.27 15.23; Ge5 6.03 4.27 15.23; Ge8 4.00 5.59 15.31; Ge20 4.00 7.05 13.30; Cl83 3.99 8.02 16.45; Ge85 4.00 6.11 17.86; Cl86 2.35 6.49 19.18; Cl87 5.65 6.50 19.18", "the path's end": "Ge4 1.97 4.23 15.20; Ge5 6.03 4.23 15.20; Ge8 4.00 5.52 15.29; Ge20 4.00 7.09 13.38; Cl83 4.00 8.39 16.68; Ge85 4.00 6.41 17.64; Cl86 2.36 6.45 19.00; Cl87 5.64 6.45 19.00"}, "run_times": ["relaxations with the learned potential PET-MAD and D3(BJ) (84 atoms): 39 s on 8 vCPUs (AMD EPYC).", "search for the step's paths with the learned potential PET-MAD and D3(BJ) (87 atoms): 2,137 s on 16 vCPUs (AMD EPYC).", "r²SCAN+rVV10 relaxation in our DFT code, with the learned potential PET-MAD choosing the steps, 3 runs (84 to 87 atoms): 97 to 184 s each on 16 vCPUs (AMD EPYC, Intel Xeon).", "r²SCAN+rVV10 single point in our DFT code, with a search for lower electronic states, 6 runs (84 to 87 atoms): 121 to 320 s each on 16 vCPUs (AMD EPYC, Intel Xeon, Intel Xeon 6975P-C).", "r²SCAN+rVV10 relaxation of a molecule in our DFT code, with the learned potential PET-MAD choosing the steps (3 atoms): 22 s on 8 vCPUs (Intel Xeon).", "r²SCAN+rVV10 single point of a molecule in our DFT code, with a search for lower electronic states (3 atoms): 21 s on 8 vCPUs (AMD EPYC).", "r²SCAN+rVV10 search for saddles and their ends in our DFT code, with the learned potential PET-MAD choosing the steps (87 atoms): 1,440 s on 16 vCPUs (Intel Xeon).", "rev-vdW-DF2 single point of a molecule in our DFT code, with a search for lower electronic states (3 atoms): 19 s on 8 vCPUs (AMD EPYC).", "RPBE single point of a molecule in our DFT code, with a search for lower electronic states (3 atoms): 12 s on 8 vCPUs (AMD EPYC).", "HSE06-D3(BJ) single point of a molecule in our DFT code, with a search for lower electronic states (3 atoms): 21 s on 8 vCPUs (AMD EPYC).", "ωB97M-V single point of a molecule in our DFT code, with a search for lower electronic states (3 atoms): 47 s on 8 vCPUs (AMD EPYC).", "rev-vdW-DF2 single point in our DFT code, with a search for lower electronic states (84 atoms): 103 s on 16 vCPUs (AMD EPYC).", "RPBE single point in our DFT code, with a search for lower electronic states (84 atoms): 72 s on 16 vCPUs (AMD EPYC).", "HSE06-D3(BJ) single point in our DFT code, with a search for lower electronic states (84 atoms): 20 s on one H200.", "ωB97M-V single point in our DFT code, with a search for lower electronic states (84 atoms): 62 s on one H200.", "rev-vdW-DF2 single points on 3 structures in our DFT code, with a search for lower electronic states (87 atoms): 311 s on 16 vCPUs (AMD EPYC).", "RPBE single points on 3 structures in our DFT code, with a search for lower electronic states (87 atoms): 238 s on 16 vCPUs (AMD EPYC).", "HSE06-D3(BJ) single points on 3 structures in our DFT code, with a search for lower electronic states (87 atoms): 2,466 s on 16 vCPUs (AMD EPYC).", "ωB97M-V single points on 3 structures in our DFT code, with a search for lower electronic states (87 atoms): 11,075 s on 16 vCPUs (AMD EPYC).", "r²SCAN+rVV10 force constants by finite differences in our DFT code, 4 runs (84 to 87 atoms): 500 to 1,615 s each on 16 vCPUs (AMD EPYC, AMD EPYC 9755).", "r²SCAN+rVV10 force constants by finite differences in our DFT code (3 atoms): 50 s on 8 vCPUs (AMD EPYC).", "single points of a molecule or a capped cluster in HSE06-D3(BJ), ωB97M-V, r²SCAN+rVV10, in a triple-zeta basis, in our DFT code, 5 runs (3 to 17 atoms): 7 to 47 s each on 8 vCPUs (AMD EPYC, AMD EPYC 9755, Intel Xeon).", "CCSD(T) of a molecule or a capped cluster in a triple-zeta basis, with MP2 in a quadruple-zeta one, in our DFT code (14 atoms): 117 s on 16 vCPUs (Intel Xeon).", "CCSD(T) of a molecule or a capped cluster in a triple-zeta basis, with MP2 in a quadruple-zeta one, in our DFT code (3 atoms): 14 s on 8 vCPUs (AMD EPYC 9755).", "CCSD(T) of a molecule or a capped cluster in a triple-zeta basis, with MP2 in a quadruple-zeta one, in our DFT code, 3 runs (17 atoms): 69 to 89 s each on 32 vCPUs (AMD EPYC)."]}